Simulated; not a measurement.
{"formula": "PdIn6Sn2", "space_group": "Amm2", "property": "electric field gradients and quadrupole couplings", "method": {"name": "r²SCAN", "program": "our DFT code", "known_error": "In our tests on 74 crystals, 83 quadrupole couplings of various elements lay typically 10% from the measured ones, and within 25% four times in five, though small ones can be far off."}, "notes": ["The gradients are for atoms at rest. Vzz is the tensor's principal value of largest size. A coupling is the size of eQVzz/h, for the isotope's tabulated quadrupole moment Q (Stone, IAEA, INDC(NDS)-0833, 2021). A site's number counts its element's sites in the structure's order.", "Spin–orbit coupling is left out, which can move the gradients at and beside In and Sn. In our tests it moved some heavy elements' by next to nothing, and Bi's in Bi₂Se₃ by over half.", "The gradient at Pd is what is left of large parts that cancel. In our repeats of gradients over 0.3 × 10²¹ V/m² that passed our other checks, our DFT code's and VASP's sizes differed by over a quarter at 3 of 36 sites of Pd and 12 of 55 of Pt.", "The remaining notes are on the crystal's structure and ground state.", "r²SCAN puts grey tin, the reference for Sn, about 0.1 eV per atom too far below white tin, the metal (against the real difference in Mehl et al., arXiv:2010.07168). So a metal's formation energy can be about 0.1 eV too high for each Sn atom, as our fit to measured intermetallics also finds, with a wide scatter. That changes its energy above the hull only where elemental Sn is a competing phase."], "caution": "Some of these results are doubtful; see the notes after them.", "structure": {"cell": {"a": 4.172, "b": 14.881, "c": 7.223}, "sites": [["Pd", "2a", 0, 0, 0], ["In", "2a", 0, 0, 0.3944], ["In", "2b", 0.5, 0, 0.7217], ["In", "4d", 0, 0.1723, 0.8187], ["In", "4e", 0.5, 0.1108, 0.1268], ["Sn", "4e", 0.5, 0.19, 0.5035]], "relaxed_in": "r²SCAN", "starting_structure": "a calculated one from the Alexandria database"}, "values": {"sites": {"Pd": {"Vzz_1e21_V_per_m2": -1.87, "asymmetry": 0.94, "isotope": "105Pd", "quadrupole_coupling_size_MHz": 29.8, "highest_NQR_line_MHz": 7.96}, "In1": {"Vzz_1e21_V_per_m2": -13.9, "asymmetry": 0.7, "Vzz_axis": "along c (towards a neighbouring Pd)", "isotope": "115In", "quadrupole_coupling_size_MHz": 259, "highest_NQR_line_MHz": 41.4}, "In2": {"Vzz_1e21_V_per_m2": 7.88, "asymmetry": 0.03, "Vzz_axis": "along b", "isotope": "115In", "quadrupole_coupling_size_MHz": 147, "highest_NQR_line_MHz": 24.5}, "In3": {"Vzz_1e21_V_per_m2": -6.56, "asymmetry": 0.75, "Vzz_axis": "at 15° to its shortest bond (to Pd)", "isotope": "115In", "quadrupole_coupling_size_MHz": 122, "highest_NQR_line_MHz": 19.4}, "In4": {"Vzz_1e21_V_per_m2": 4.69, "asymmetry": 0.51, "Vzz_axis": "at 79° to its shortest bond (to Pd)", "isotope": "115In", "quadrupole_coupling_size_MHz": 87.6, "highest_NQR_line_MHz": 14.3}, "Sn": {"Vzz_1e21_V_per_m2": -5.03, "asymmetry": 0.7}}}, "ground_state": {"method": "r²SCAN", "program": "our DFT code", "energy_above_hull_meV_per_atom": 53, "magnetic_order": "none"}, "notes_on_the_results": {"notes": ["By Löwdin's projections, In1's p orbital along the axis of Vzz holds 0.66 electrons, and the two across it 0.48 each on average; In2's p orbital along the axis of Vzz holds 0.53 electrons, and the two across it 0.65 each on average; In3's p orbital along the axis of Vzz holds 0.65 electrons, and the two across it 0.56 each on average. These counts move charge from anions to cations, so they compare only between sites with like neighbours, and to about 0.03 electron. In our tests an imbalance of under 0.2 electron followed the gradient poorly.", "At Pd and Sn, a coarser mesh of k-points may change the gradient by up to a quarter, or by 0.04 × 10²¹ V/m² where it is small.", "Where the asymmetry is near 1, Vzz's sign and axis say little."]}, "run_times": {"this_property": ["Our DFT code, r²SCAN single point with electric field gradients, 2 runs (9 atoms): 22 s (792 k-points) and 39 s (1,792 k-points) on 16 vCPUs (AMD EPYC).", "Our DFT code, r²SCAN single point (9 atoms, 384 k-points): 55 s on 4 vCPUs (AMD EPYC).", "Together these used 20 vCPU-minutes."]}}